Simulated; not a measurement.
{"formula": "Nb3Os", "space_group": "Pm-3n", "property": "optical response and colour of a metal", "method": {"name": "r²SCAN", "program": "dft", "known_error": "In our tests on 21 metals, its reflectance near 633 nm missed the measured one by 4 percentage points in the median, but by 19 to 28 in copper, TiN and AuAl₂, and in an earlier test by 38 in VN."}, "notes": ["The spectrum is that of independent particles, without local fields or spin–orbit coupling. The free electrons' damping isn't calculated, but taken as 0.1 eV. The transitions between bands are smeared by 0.1 eV, and their lifetimes, which would smooth peaks and dips, are left out.", "A reflectance is a flat surface's at normal incidence, and the colour is that of its mirror reflection in daylight. They and ε are means over polarisations. The film is free-standing and has that mean ε, and the sunlight is AM1.5G. The sphere is far smaller than the wavelength, and a value for a range is a mean over photon energy.", "The lowest plasmon is taken as the first energy at which ε₁ rises through zero with an ε₂ under 2, or under 5 if that zero is sharp. The strongest peak of energy loss can lie far higher. Over 8 eV ε₁ often grazes zero, so the plasmon can be many eV wide, and another zero could have counted. Its energy hasn't been tested against measurement."], "values": {"unscreened_plasma_energy_of_free_electrons_eV": 4.77, "lowest_plasmon_eV": 10.69, "interband_onset_eV": null, "reflectance_percent": {"450 nm": 64, "550 nm": 64, "633 nm": 62, "650 nm": 62}, "permittivity_at_633_nm": {"ε1": 1.9, "ε2": 37}, "interband_ε2": {"0.5 eV": 77, "0.75 eV": 61, "1 eV": 62, "1.25 eV": 46, "1.5 eV": 37, "2 eV": 37, "3 eV": 20, "5 eV": 15}, "colour_CIELAB": {"L*": 84, "a*": -2, "b*": 1, "C*": 2}, "sunlight_absorbed_by_an_opaque_piece_percent": 34, "daylight_through_a_10_nm_film_percent": 11, "absorption_of_a_small_sphere_in_water_um2_per_um3": {"400 to 700 nm": 9.0, "700 to 1350 nm": 3.2}, "mean_interband_ε2_from_800_to_2500_nm": 56}, "structure": {"cell": {"a": 5.147}, "sites": [["Nb", "6c", 0.25, 0, 0.5], ["Os", "2a", 0, 0, 0]], "relaxed_in": "r²SCAN", "starting_structure": "a measured one from the Crystallography Open Database"}, "ground_state": {"method": "r²SCAN", "program": "dft", "energy_above_hull_meV_per_atom": 0, "magnetic_order": "none"}, "notes_on_the_results": {"notes": ["The mean ε₁ first rises through zero at 0.85 eV, but with an ε₂ of 61 that is too damped to count as a plasmon. The lowest zero that is sharp, or has little loss, is the plasmon at 10.69 eV.", "Up to 8 eV, the mean ε₂ of the transitions between bands has a local peak of 16 at 5.2 eV. It is already over 1 at 0.3 eV, the lowest energy that is looked at, so no onset is given. A clear window, in which it stays under 1 just above the plasmon, is looked for only where the plasmon lies under 5 eV.", "Between 0.5 and 5 eV, a small sphere of it in water absorbs with its most prominent peak at 4.40 eV, where its cross-section for each volume is 40 μm² per μm³ and ε is −1.8 + 11i. The sphere's plasmon needs ε₁ near −3.5 and a small ε₂."]}, "run_times": {"this_property": ["r²SCAN single point with independent-particle optics (8 atoms, 500 k-points, 81 empty bands): 4.5 min on 4 vCPUs (AMD EPYC)."]}}